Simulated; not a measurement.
{"formula": "AgZr3S6", "space_group": "R-3", "property": "Bader charges", "method": {"name": "r²SCAN, with Bader's analysis of the density", "program": "our DFT code", "known_error": "In our tests on over 100 crystals, our DFT code's and VASP's mean charges of an element differed by 0.01 e in the median, and by about 0.3 e at most, in perchlorates, where our DFT code's match a calculation with all the electrons."}, "notes": ["A Bader charge is not an oxidation state: in a salt it's usually smaller, and in an alloy it also counts how the atoms share the space.", "Our own script averages the atoms' charges, and gives any maximum of the density on a bond between two like atoms of a non-metal or metalloid to those atoms.", "Electrons between the atoms, as in an electride, count as an atom's unless the density has a maximum there."], "structure": {"cell": {"a": 6.335, "c": 19.215}, "sites": [["Ag", "3a", 0, 0, 0], ["Zr", "3b", 0, 0, 0.5], ["Zr", "6c", 0, 0, 0.1687], ["S", "18f", -0.0012, 0.3331, 0.9108]], "relaxed_in": "r²SCAN", "starting_structure": "a calculated one from the Open Quantum Materials Database"}, "values": {"mean_charges_e": {"Ag": 0.53, "Zr": 2.1, "S": -1.14}, "mean_basin_volumes_Å3": {"Ag": 18.4, "Zr": 12.6, "S": 27.7}}, "ground_state": {"method": "r²SCAN", "program": "our DFT code", "energy_above_hull_meV_per_atom": 39, "magnetic_order": "none"}, "run_times": {"this_property": ["Our DFT code, r²SCAN single point with Bader charges (10 atoms, 448 k-points): 10 s on 16 vCPUs (AMD EPYC)."]}}